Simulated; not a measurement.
{"formula": "La2CuN", "space_group": "Cmcm", "property": "electric field gradients and quadrupole couplings", "method": {"name": "r²SCAN", "program": "dft", "known_error": "In our tests on 74 crystals, 83 quadrupole couplings of various elements lay typically 10% from the measured ones, and within 25% four times in five, though small ones can be far off."}, "notes": ["The gradients are for atoms at rest. Vzz is the tensor's principal value of largest size. A coupling is the size of eQVzz/h, for the isotope's tabulated quadrupole moment Q (Stone, IAEA, INDC(NDS)-0833, 2021). A site's number counts its element's sites in the structure's order."], "caution": "Some of these results are doubtful; see the notes after them.", "values": {"sites": {"La1": {"Vzz_1e21_V_per_m2": 13.5, "asymmetry": 0.16, "isotope": "139La", "quadrupole_coupling_size_MHz": 67.1, "highest_NQR_line_MHz": 14.3}, "La2": {"Vzz_1e21_V_per_m2": -22.2, "asymmetry": 0.5, "isotope": "139La", "quadrupole_coupling_size_MHz": 111, "highest_NQR_line_MHz": 23.1}, "Cu": {"Vzz_1e21_V_per_m2": 7.56, "asymmetry": 0.84, "Vzz_axis": "along b (towards a neighbouring La)", "isotope": "63Cu", "quadrupole_coupling_size_MHz": 40.2, "highest_NQR_line_MHz": 22.4}, "N": {"Vzz_1e21_V_per_m2": -1.57, "asymmetry": 0.01, "isotope": "14N", "quadrupole_coupling_size_MHz": 0.778, "highest_NQR_line_MHz": 0.585}}}, "structure": {"cell": {"a": 3.723, "b": 17.886, "c": 5.148}, "sites": [["La", "4c", 0, 0.0934, 0.25], ["La", "4c", 0, 0.2969, 0.25], ["Cu", "4c", 0, 0.4661, 0.25], ["N", "4c", 0, 0.6936, 0.25]], "relaxed_in": "r²SCAN", "starting_structure": "a calculated one from the Open Quantum Materials Database"}, "ground_state": {"method": "r²SCAN", "program": "dft", "energy_above_hull_meV_per_atom": 73, "magnetic_order": "none"}, "notes_on_the_results": {"notes": ["By Löwdin's projections, Cu's d orbitals hold 9.73 electrons, and dxy + dx²−y² − (dxz + dyz)/2 − dz² is +0.02, with z along the axis of Vzz. These counts move charge from anions to cations, so they compare only between sites with like neighbours, and to about 0.03 electron. A positive imbalance makes Vzz more positive, but uneven p orbitals, which aren't counted, often outweigh it.", "At La1, La2 and N, a coarser mesh of k-points may change the gradient by up to a quarter, or by 0.04 × 10²¹ V/m² where it is small.", "Where the asymmetry is near 1, Vzz's sign and axis say little."]}, "run_times": {"this_property": ["r²SCAN single point with electric field gradients, 2 runs (8 atoms): 20 s (1,188 k-points) and 35 s (2,496 k-points) on 16 vCPUs (Intel Xeon).", "r²SCAN single point (8 atoms, 560 k-points): 40 s on 4 vCPUs (Intel Xeon).", "Together these used 17 vCPU-minutes."]}}